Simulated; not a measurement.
{"formula": "Bi2ZnS4", "space_group": "Fd-3m", "property": "effective masses", "method": {"name": "r²SCAN+rVV10 without spin–orbit coupling or phonons, as the bare bands' conductivity masses, averaged over each edge's carriers at 300 K", "program": "The DFT code and BoltzTraP2 26.3.1", "known_error": "In our tests against HSE06 with spin–orbit coupling, r²SCAN's mean masses were 8% off for the electrons of 12 semiconductors and 13% off for the holes of nine, which were mostly too light."}, "notes": ["The distance to the next band is the least at one k-point, among the states within 0.1 eV of the edge.", "Spin–orbit coupling on its heavy atoms can change the masses markedly.", "Spin–orbit coupling splits a degenerate valence top, and in our tests on nine cubic crystals made the holes' density-of-states mass 1.8 times lighter.", "The remaining notes are on the crystal's structure and ground state.", "Without spin–orbit coupling, the gap in r²SCAN+rVV10 of a compound of Pb, Bi or Po can be far wider than the real one, as it is in PbTe and Bi₂Te₃.", "With spin–orbit coupling a gap in r²SCAN+rVV10 is usually too narrow, so it needn't be nearer the real one than the gap without."], "caution": "The crystal's structure or ground state is in some doubt; see the notes after the results.", "structure": {"origin_choice": 2, "cell": {"a": 11.141}, "sites": [["Bi", "16c", 0, 0, 0], ["Zn", "8b", 0.375, 0.375, 0.375], ["S", "32e", 0.2522, 0.2522, 0.2522]], "relaxed_in": "r²SCAN+rVV10", "starting_structure": "a calculated one from the Alexandria database"}, "values": {"electron_mass_mₑ": 0.17, "electron_density_of_states_mass_mₑ": 0.17, "effective_density_of_conduction_states_at_300_K_per_cm3": 1.7e+18, "conduction_bottom_at": "Γ", "distance_to_the_next_conduction_band_eV": 1.66, "hole_mass_mₑ": 0.86, "hole_density_of_states_mass_mₑ": 3.8, "effective_density_of_valence_states_at_300_K_per_cm3": 1.8e+20, "valence_top_at": "X", "distance_to_the_next_valence_band_eV": 0.0}, "ground_state": {"method": "r²SCAN+rVV10", "program": "dft", "energy_above_hull_meV_per_atom": 91, "magnetic_order": "none"}, "notes_on_the_results": {"notes": ["Two bands meet at the valence top, to within 5 meV.", "The remaining notes are on the crystal's structure and ground state.", "Another structure of this formula, one built by analogy with a form of Bi₂HgS₄, in space group C2/m, lies 26 meV per atom below the crystal."]}, "run_times": {"this_property": ["r²SCAN+rVV10 single point with band energies (14 atoms, 4×4×4 k-mesh, bands at 16 k-points): 11 s on 4 vCPUs (AMD EPYC).", "r²SCAN+rVV10 single point with band energies, 5 runs (14 atoms, 4×4×4 k-mesh): from 13 s (bands at 96 k-points) to 30 s (bands at 320 k-points) on 16 vCPUs (AMD EPYC), summing to 87 s.", "BoltzTraP2, band interpolation and Boltzmann transport (14 atoms, 5 bands, 418 irreducible k-points): 9 s on 4 vCPUs (Intel Xeon).", "Together these used 25 vCPU-minutes."]}}